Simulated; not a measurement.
{"formula": "Ra4PbF10", "space_group": "R-3m", "property": "spin–orbit splittings at the band edges", "method": {"name": "r²SCAN with spin–orbit coupling", "program": "dft", "known_error": "In our tests on 11 semiconductors with no atom heavier than tellurium, r²SCAN's split-off energies were typically 5% under the measured ones (in Carrier and Wei, arXiv:cond-mat/0403409), while its gaps are usually too narrow, and its spin splittings have had only one test against measurement (Sakano et al., arXiv:1205.3005)."}, "notes": ["The bands, and so the gap, were made self-consistent with spin–orbit coupling, with no atom moved.", "The crystal has an inversion, which with time reversal keeps every level twofold, so no band's spins are split.", "Coordinates of k are in the reciprocal axes of the conventional cell.", "The remaining notes are on the crystal's structure and ground state.", "Nearly all the compounds of Ra from which the hull is built are copies of like elements' compounds, so a missing competing phase is likelier than usual.", "Without spin–orbit coupling, the gap in r²SCAN of a halide of Tl or Pb is typically about 10% too narrow.", "With spin–orbit coupling a gap in r²SCAN is usually too narrow, so it needn't be nearer the real one than the gap without."], "structure": {"cell": {"a": 4.465, "c": 54.28}, "sites": [["Ra", "6c", 0, 0, 0.201], ["Ra", "6c", 0, 0, 0.3968], ["Pb", "3a", 0, 0, 0], ["F", "6c", 0, 0, 0.0461], ["F", "6c", 0, 0, 0.1499], ["F", "6c", 0, 0, 0.2523], ["F", "6c", 0, 0, 0.3463], ["F", "6c", 0, 0, 0.4481]], "relaxed_in": "r²SCAN", "starting_structure": "a guess, made by putting other elements into another crystal's structure, with its cell estimated from like compounds, by learned potentials and a fit to DFT's volumes"}, "values": {"r²SCAN_gap_without_the_coupling_eV": 5.23, "r²SCAN_gap_with_the_coupling_eV": 4.95, "valence_top_at": "near k = (0.5, 0, 0.25)", "conduction_bottom_at": "zone-boundary point k = (0, 0, 1.5)", "valence_spin_splitting_meV": 0, "valence_spin_splitting_coefficient_α_eV_Å": 0, "conduction_spin_splitting_meV": 0, "conduction_spin_splitting_coefficient_α_eV_Å": 0}, "ground_state": {"method": "r²SCAN", "program": "dft", "energy_above_hull_meV_per_atom": 11, "magnetic_order": "none"}, "notes_on_the_results": {"notes": ["Without the coupling, neither edge is a threefold level that lies clear of the other bands, so no split-off energy is given."]}, "run_times": {"this_property": ["r²SCAN+SOC single point with band energies (15 atoms, 25 k-points, with a search for the band edges over many further k-points): 8.6 min on 16 vCPUs (Intel Xeon)."]}}